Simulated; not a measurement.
{"formula": "Ca3Rh2As2", "space_group": "Pbcm", "property": "relaxed structure and formation energy", "method": {"name": "r²SCAN", "program": "dft", "known_error": "On compounds other than oxides and halides in our tests, it missed measured formation enthalpies by 0.06 eV per atom and volumes by 1.6% on average. Its competing phases and elements may have used any of our builds. Put on one zero, their energies agreed within 0.13 meV per atom in nine of ten, but about one magnetic run in fifty ended in another state."}, "notes": ["A learned potential took the relaxation's first steps, and DFT finished it. No distortion of lower symmetry was looked for, except any that an order of spins or orbitals brings, so the crystal may be unstable against one.", "The hull is built from a list of measured and predicted phases of these elements, in the same method. Most of those were relaxed by a learned potential and then loosely by DFT, which in a few left the potential's cell as it was.", "In our tests the cohesive energies of 22 transition metals missed by 0.4 eV per atom on average, and a compound carries its elements' errors in proportion.", "The states at the Fermi level are averaged over about 0.1 eV.", "A label such as Ca1 counts that element's sites, in the structure's order.", "The formation energy is relative to fcc Ca, fcc Rh and black As (not its usual form).", "Our list of phases has no other structure of this formula, so none was compared."], "structure": {"cell": {"a": 5.562, "b": 7.992, "c": 13.234}, "sites": [["Ca", "4d", 0.1341, 0.2501, 0.25], ["Ca", "8e", 0.365, 0.6126, 0.1032], ["Rh", "8e", 0.1319, 0.5258, 0.5863], ["As", "4c", 0.1069, 0.25, 0], ["As", "4d", 0.3546, 0.9001, 0.25]], "relaxed_in": "r²SCAN", "before_relaxation": {"source": "a calculated one from the Alexandria database", "space_group": "Pbcm", "cell": {"a": 5.604, "b": 8.06, "c": 13.301}, "sites": [["Ca", "4d", 0.1339, 0.2502, 0.25], ["Ca", "8e", 0.3641, 0.6123, 0.1036], ["Rh", "8e", 0.1331, 0.5256, 0.587], ["As", "4c", 0.1071, 0.25, 0], ["As", "4d", 0.3553, 0.8997, 0.25]]}}, "values": {"formation_energy_eV_per_atom": -1.043, "energy_above_hull_meV_per_atom": 0, "cohesive_energy_eV_per_atom": 4.31, "band_gap_eV": 0.0, "states_at_fermi_level_per_eV_per_atom": 0.25, "unenhanced_sommerfeld_coefficient_mJ_per_K2_per_mol_of_atoms": 0.58, "density_g_per_cm3": 5.37, "volume_Å3_per_atom": 21.01, "magnetic_order": "none", "dimensions_of_bonding": 3, "is_polar": false, "nearest_neighbours_Å": {"Rh–As": 2.49, "Ca–Rh": 2.91, "Ca–As": 2.97}, "neighbours": {"Ca1": "5 As at 2.97 to 3.31 Å, 4 Rh (2 at 3.09 and 2 at 3.18 Å) and 6 Ca (2 at 3.56, 2 at 3.57 and 2 at 3.72 Å)", "Ca2": "4 Rh at 2.91 to 3.18 Å, 5 As at 3.01 to 3.51 Å and 5 Ca at 3.51 to 3.72 Å", "Rh": "3 As (1 at 2.49, 1 at 2.51 and 1 at 2.56 Å), 1 Rh at 2.75 Å and 6 Ca at 2.91 to 3.18 Å", "As1": "4 Rh (2 at 2.49 and 2 at 2.51 Å) and 8 Ca at 3.16 to 3.51 Å", "As2": "2 Rh at 2.56 Å (115° apart) and 7 Ca at 2.97 to 3.09 Å"}, "lowest_mixture_of_other_formulas": [{"formula": "Ca2Rh3As", "space_group": "R-3m", "share_of_atoms": 0.46, "formation_energy_eV_per_atom": -0.735, "structure_is_from": "Alexandria"}, {"formula": "Ca3As2", "space_group": "Pnma", "share_of_atoms": 0.434, "formation_energy_eV_per_atom": -1.376, "structure_is_from": "our own calculations"}, {"formula": "Ca5Rh19As12", "space_group": "P-62m", "share_of_atoms": 0.106, "formation_energy_eV_per_atom": -0.804, "structure_is_by_analogy": true}], "energy_above_that_mixture_meV_per_atom": -22}, "notes_on_the_results": {"notes": ["Through its 5 As, Ca1 shares faces with 2 Ca, edges with 4 Ca and 4 Rh, and corners with 18 Ca (Ca–As–Ca 90 to 175°) and 6 Rh. Through its 5 As, Ca2 shares a face with 1 Ca, edges with 8 Ca and 4 Rh, and corners with 14 Ca (Ca–As–Ca 111 to 177°) and 8 Rh. Through its 3 As, Rh shares edges with 6 Ca and 1 Rh, and corners with 11 Ca and 5 Rh (Rh–As–Rh 115 to 174°).", "The relaxed crystal is itself among the listed phases, one from Alexandria.", "No moments survive from a start with parallel spins."]}, "run_times": {"relaxation_and_ground_state": ["The learned potential PET-MAD, first guess at the structure, which DFT may not use (28 atoms): 13 s on 4 vCPUs (AMD EPYC).", "r²SCAN single point (28 atoms, 16 k-points, spin-polarised): 68 s on 4 vCPUs (Intel Xeon).", "r²SCAN single point, 3 runs (28 atoms): from 6 s (60 k-points, light settings) to 44 s (60 k-points, spin-polarised, light settings) on 16 vCPUs, summing to 92 s.", "r²SCAN relaxation (28 atoms, 105 k-points, 8 steps): 73 s on 16 vCPUs (Intel Xeon).", "r²SCAN single point with band energies (28 atoms, 105 k-points, bands at 102 k-points): 79 s on 16 vCPUs (Intel Xeon).", "Together these used 70 vCPU-minutes."]}}